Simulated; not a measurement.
{"formula": "La3Cu2AgIn3", "space_group": "P-62m", "property": "plasma frequency and Fermi velocity", "method": {"name": "r²SCAN", "program": "The DFT code and BoltzTraP2 26.3.1", "known_error": "In our tests on 28 metals, its plasma frequencies missed the measured ones by 13% in the median and were mostly too high, most of all in the magnets Fe and FeSn, at 1.7 and 2.6 times the measured."}, "notes": ["BoltzTraP2 interpolated the bands from 209 irreducible k-points. The sums over the Fermi surface are at 300 K, without spin–orbit coupling. The plasma frequency is Drude's, unscreened. All electrons are taken to have one mean free path λ, which isn't calculated. Correlations that make electrons heavier are left out."], "values": {"plasma_frequency_eV": 2.5, "rms_fermi_velocity_1e5_m_per_s": 3.0, "resistivity_times_mean_free_path_1e-16_ohm_m2": 25.8, "lowest_plasma_frequency_eV": 2.15, "highest_plasma_frequency_eV": 3.09, "resistivity_times_mean_free_path_along_best_axis_1e-16_ohm_m2": 16.6, "resistivity_times_mean_free_path_along_worst_axis_1e-16_ohm_m2": 35.9}, "structure": {"cell": {"a": 7.614, "c": 4.361}, "sites": [["La", "3f", 0.4226, 0, 0], ["Cu", "2d", "1/3", "2/3", 0.5], ["Ag", "1a", 0, 0, 0], ["In", "3g", 0.7501, 0, 0.5]], "relaxed_in": "r²SCAN", "starting_structure": "a calculated one from the Open Quantum Materials Database"}, "ground_state": {"method": "r²SCAN", "program": "dft", "energy_above_hull_meV_per_atom": 22, "magnetic_order": "none"}, "notes_on_the_results": {"notes": ["The plasma frequency is 2.15 eV in the ab plane and 3.09 along c, with a root mean square of 2.50. On their own k-mesh, these sums have 0.65 states per eV and atom at the Fermi level.", "The resistivity times λ is 35.9 × 10⁻¹⁶ Ω m² in the ab plane and 16.6 along c, with a harmonic mean of 25.8."]}, "run_times": {"this_property": ["r²SCAN single point with band energies, 2 runs (9 atoms, 225 k-points): 26 s (bands at 42 k-points) and 39 s (bands at 96 k-points) on 4 vCPUs (AMD EPYC).", "r²SCAN single point with band energies, 3 runs (9 atoms, 225 k-points): from 15 s (bands at 209 k-points) to 28 s (bands at 320 k-points) on 16 vCPUs (AMD EPYC), summing to 70 s.", "BoltzTraP2, band interpolation and Boltzmann transport, 3 runs (9 atoms, 8 bands): from 4 s (42 irreducible k-points) to 4 s (209 irreducible k-points) on 4 vCPUs (AMD EPYC), summing to 12 s.", "Together these used 24 vCPU-minutes."]}}